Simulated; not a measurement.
{"formula": "Mg2HfSnO6", "space_group": "R3", "property": "infrared spectrum", "method": {"name": "r²SCAN, from the harmonic vibrations at Γ and the Born charges", "program": "dft", "known_error": "In our tests of r²SCAN on 200 measured infrared and Raman lines of 41 crystals, half of the frequencies were within 1.6% and nine in ten within 7%, soft ones worst, but no intensity was compared with a measurement."}, "notes": ["By symmetry, the optical modes are 9A + 9E, seen in both Raman and infrared spectra.", "Only a few kinds of bond are examined in naming a mode's motion, so it may also stretch others.", "The lines are at their harmonic, transverse frequencies. Stability away from Γ wasn't calculated. Intensities are areas, averaged over directions and for a mole of the formula as it's written. A relative one has the largest as 100. Brackets give the direction of the field that is absorbed. Only the main shares of the kinetic energy are given.", "The values leave out spin–orbit coupling.", "The remaining notes are on the crystal's structure and ground state.", "The gap in r²SCAN is typically 20 to 30% too narrow, by our tests."], "structure": {"cell": {"a": 5.249, "c": 14.147}, "sites": [["Mg", "3a", 0, 0, 0], ["Mg", "3a", 0, 0, 0.4973], ["Hf", "3a", 0, 0, 0.2094], ["Sn", "3a", 0, 0, 0.707], ["O", "9b", 0.0354, 0.6727, 0.2735], ["O", "9b", 0.0352, 0.3607, 0.7728]], "relaxed_in": "r²SCAN", "starting_structure": "a calculated one from the Alexandria database"}, "values": {"infrared_active_lines": 18, "strongest_line_cm-1": 422, "its_intensity_km_per_mol": 1950, "total_intensity_km_per_mol": 8102, "highest_polar_longitudinal_frequency_cm-1": 741, "lines": [{"frequency_cm-1": 175, "symmetry": "A (∥ c)", "relative_intensity": 1, "raman_active": true, "kinetic_energy": "Hf 42%, Sn 30%, Mg 23%"}, {"frequency_cm-1": 192, "symmetry": "E (⊥ c)", "relative_intensity": 10, "raman_active": true, "kinetic_energy": "Hf 49%, Sn 34%"}, {"frequency_cm-1": 250, "symmetry": "A (∥ c)", "relative_intensity": 32, "raman_active": true, "kinetic_energy": "O 48%, Sn 24%, Mg 20%"}, {"frequency_cm-1": 262, "symmetry": "E (⊥ c)", "relative_intensity": 34, "raman_active": true, "kinetic_energy": "O 75%, Mg 17%"}, {"frequency_cm-1": 295, "symmetry": "E (⊥ c)", "relative_intensity": 0, "raman_active": true, "kinetic_energy": "O 89%"}, {"frequency_cm-1": 298, "symmetry": "A (∥ c)", "relative_intensity": 40, "raman_active": true, "kinetic_energy": "Mg 65%, O 32%"}, {"frequency_cm-1": 301, "symmetry": "E (⊥ c)", "relative_intensity": 3, "raman_active": true, "kinetic_energy": "Mg 47%, O 26%, Sn 22%"}, {"frequency_cm-1": 347, "symmetry": "A (∥ c)", "relative_intensity": 7, "raman_active": true, "kinetic_energy": "Mg 66%, O 17%"}, {"frequency_cm-1": 368, "symmetry": "E (⊥ c)", "relative_intensity": 38, "raman_active": true, "kinetic_energy": "Mg 63%, O 31%"}, {"frequency_cm-1": 415, "symmetry": "A (∥ c)", "relative_intensity": 0, "raman_active": true, "kinetic_energy": "O 87%"}, {"frequency_cm-1": 422, "symmetry": "E (⊥ c)", "relative_intensity": 100, "raman_active": true, "kinetic_energy": "O 57%, Mg 42%"}, {"frequency_cm-1": 453, "symmetry": "A (∥ c)", "relative_intensity": 10, "raman_active": true, "kinetic_energy": "O 96%"}, {"frequency_cm-1": 465, "symmetry": "E (⊥ c)", "relative_intensity": 36, "raman_active": true, "kinetic_energy": "O 96%"}, {"frequency_cm-1": 518, "symmetry": "A (∥ c)", "relative_intensity": 1, "raman_active": true, "kinetic_energy": "O 96%"}, {"frequency_cm-1": 551, "symmetry": "E (⊥ c)", "relative_intensity": 27, "raman_active": true, "kinetic_energy": "O 97%", "motion": "stretches Hf–O and Sn–O"}, {"frequency_cm-1": 565, "symmetry": "A (∥ c)", "relative_intensity": 45, "raman_active": true, "kinetic_energy": "O 97%", "motion": "stretches Sn–O and Hf–O"}, {"frequency_cm-1": 620, "symmetry": "E (⊥ c)", "relative_intensity": 29, "raman_active": true, "kinetic_energy": "O 98%", "motion": "stretches Sn–O and Hf–O"}, {"frequency_cm-1": 735, "symmetry": "A (∥ c)", "relative_intensity": 0, "raman_active": true, "kinetic_energy": "O 100%", "motion": "stretches Hf–O and Sn–O"}]}, "ground_state": {"method": "r²SCAN", "program": "dft", "energy_above_hull_meV_per_atom": 26, "magnetic_order": "none"}, "notes_on_the_results": {"notes": ["The Born charges, as means over directions and each element's atoms, are 2.06 for Mg, 5.09 for Hf, 4.31 for Sn and −2.25 for O. A line's dipole needn't follow from the mean Born charges, since their principal values run from −3.44 to −1.58 for O."]}, "run_times": {"this_property": ["r²SCAN DFPT Γ-point phonons, permittivity and Born charges with their ground state (10 atoms, 98 k-points, further k-points of its own for the field's response): 18 s on 16 vCPUs (Intel Xeon)."]}}